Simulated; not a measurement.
{"formula": "RbSbS2", "space_group": "P-1", "property": "point defect", "of": {"defect": "S vacancy", "site": ["S", "2i", 0.3285, 0.983, 0.3665]}, "method": {"name": "r²SCAN+rVV10 supercell at one k-point, searched from several starting structures in PBEsol, corrected for its size, and set against HSE06's band edges", "program": "VASP 6.6.1, with our DFT code for the band edges and the permittivity, and pydefect 0.10.1 for the correction", "known_error": "Seven anion vacancies' levels were 0.6 eV from measured ones on average; formation energies were 0.5 eV off for Schottky and Frenkel pairs, nearly all in halides, and a like calculation of neutral oxygen vacancies was 0.8 eV off."}, "notes": ["The remaining notes are on the crystal's structure and ground state.", "A measured crystal that otherwise matches it is reported with a distortion to a lower symmetry, which the calculated one lacks.", "The gap in r²SCAN+rVV10 is typically 20 to 30% too narrow, by our tests."], "caution": "Some of these results are doubtful; see the notes after them.", "values": {"host_band_gap_eV": 2.69, "stable_charges": [2, 1, 0], "further_charges_may_be_stable": true, "transition_levels": [{"charges": "+2/+1", "above_valence_band_eV": 0.86, "below_conduction_band_eV": 1.83}, {"charges": "+1/0", "above_valence_band_eV": 1.01, "below_conduction_band_eV": 1.68}], "formation_energy_with_fermi_level_at_valence_band_top_eV": {"+2": -0.99, "+1": -0.13, "0": 0.89}, "formation_energy_with_fermi_level_in_mid_gap_eV": 0.89, "growth_for_these_energies": {"favours_the_defect": "most", "chemical_potentials_from_elements_at_0_K_eV": {"S": -0.77}, "in_equilibrium_with": ["elemental Sb", "solid Rb₃SbS₃ from the Materials Project"]}, "opposite_growth": {"chemical_potentials_from_elements_at_0_K_eV": {"S": -0.03}, "in_equilibrium_with": ["solid Rb₃SbS₄ from the Materials Project", "solid RbSb₂S₄ (structure by analogy)"], "adds_to_formation_energy_eV": 0.75}, "unpaired_electrons": {"+2": 0, "+1": 1, "0": 0}, "capture_of_a_carrier": {"charge_before": 1, "captures": "electron", "zero_phonon_line_eV": 1.68, "relaxation_energy_eV": 0.63, "mean_phonon_energy_meV": 18, "huang_rhys_factor": 35.5, "classical_barrier_to_nonradiative_capture_eV": 0.44, "emission_peak_if_radiative_eV": 1.05, "emission_width_at_300_K_eV": 0.43}}, "structure": {"cell": {"a": 6.45, "b": 6.467, "c": 12.095, "alpha": 101.11, "beta": 99.47, "gamma": 103.97}, "sites": [["Rb", "2i", 0.1702, 0.4361, 0.3466], ["Rb", "2i", 0.2118, 0.8907, 0.0778], ["Sb", "2i", 0.2843, 0.9877, 0.5868], ["Sb", "2i", 0.3051, 0.4161, 0.8463], ["S", "2i", 0.2611, 0.0235, 0.8179], ["S", "2i", 0.2915, 0.3754, 0.6239], ["S", "2i", 0.3056, 0.4226, 0.0922], ["S", "2i", 0.3285, 0.983, 0.3665]], "relaxed_in": "r²SCAN+rVV10", "starting_structure": "a calculated one from the Materials Project"}, "ground_state": {"method": "r²SCAN+rVV10", "program": "our DFT code", "energy_above_hull_meV_per_atom": 0, "magnetic_order": "none"}, "notes_on_the_results": {"notes": ["Charges from +2 to 0 were calculated, in a supercell of 48 atoms whose images lie 10.2 Å apart. There, at one mean-value k-point, away from Γ, VASP relaxed ten defect structures with PBEsol, and then, with r²SCAN+rVV10, the best at each charge that the defect held. A relaxation stops, often at its first step in the second functional, once it is predicted to gain under 4 meV more in the first or 8 meV in the second, and that gain is counted. One that runs out of steps may have up to 50 meV left. The size correction (after Kumagai and Oba) uses a static permittivity of 6 to 46 by axis. Of three sites it is on the one that is lowest at a charge of +2, by 0.24 and 0.28 eV in PBEsol. Its other charges were started only there, and on another site its levels may differ. Of the four sites that S has, only three were calculated.", "Aligned by the mean electrostatic potential, HSE06's valence-band top lies 0.31 eV below r²SCAN+rVV10's, and its conduction-band bottom 0.26 eV above r²SCAN+rVV10's, whose gap is 2.13 eV with the supercell's settings. These values leave out spin–orbit coupling, which hardly changes the ground state's gap. Unless it is said below, a deep level stays put while those edges move, so its depth changes by that edge's shift.", "At a charge of +2, one Sb atom nearby moves 1.0 Å away from the site, and then has 3 S at 2.40 to 2.62 Å, while one other Sb atom moves 0.5 Å. At a charge of +1, with one unpaired electron and 61% of the atoms' spin on one Sb, its 2 nearest Sb (at first 2.42 to 2.72 Å away) move by up to 0.2 Å outwards. At a charge of 0, its 2 nearest Sb (at first 2.42 to 2.72 Å away) move about 0.2 Å inwards.", "At a charge of +1 the defect can capture an electron from the conduction-band bottom, which frees 1.68 eV. The atoms then move, by 9.5 amu^½ Å in mass-weighted distance, and give 0.63 eV to phonons, so the emission peaks at 1.05 eV. Of that relaxation, 0.21 eV is the correction for the cell's size, mostly for the ions' polarisation beyond it. The motion and its forces are only those within the cell. By the forces that set off that motion, the phonons' mean energy is 18 meV, and so the Huang–Rhys factor is 36. That makes the band 0.25 eV wide at half its height in the cold, and 0.43 eV at 300 K. The two states' parabolas cross 0.44 eV up, which is the classical barrier to capture without light. Any error in HSE06's gap passes into these energies. Stiff modes rule the phonons' mean energy, so the Huang–Rhys factor is a lower bound. The electron is taken from its band's edge, though by this method it first traps itself in this crystal, by perhaps 0.44 eV, which would lower the zero-phonon line by as much. In our tests in GaN, this method's emission peaks were 0.15 to 0.9 eV too low.", "No run was made at a negative charge, since the search stops where PBEsol shows no level of the defect's own for more electrons, so such a state isn't ruled out.", "With the Fermi level at the conduction-band bottom, Sb on S's site and a distant vacancy of Sb together cost 2.4 eV less, so there this vacancy may turn into such a pair.", "With the Fermi level less than 0.50 eV above the valence-band top its energy is below zero, so it would form until it had pushed the Fermi level back.", "The charge +1 is stable by only 0.08 eV, which is within this method's error, so it may not be stable at all. Only the nearest neighbours are listed, so longer bonds may be left out. HSE06 often makes so wide a gap too narrow, by a few tenths of an eV or, in the widest, by over 2 eV, so levels may lie further from one edge or both than is given, and one just inside the true gap may be missed. The edges' error also passes into the formation energies of charged states, and of those with a shallow or localised carrier.", "The remaining notes are on the crystal's structure and ground state.", "Only estimates put some other structures of this formula higher, so one may still be lower. They rest partly on a stored DFT result in our DFT code's r²SCAN, shifted by a fit to the scale of our DFT code's r²SCAN+rVV10, and partly on a structure that a learned potential relaxed, and DFT didn't."]}, "run_times": {"this_property": ["Our DFT code, r²SCAN single point (16 atoms, 24 k-points): 12 s on 4 vCPUs (AMD EPYC).", "Our DFT code, r²SCAN single point (16 atoms, 100 k-points): 13 s on 16 vCPUs (AMD EPYC).", "Our DFT code, r²SCAN single point with band energies, 3 runs (16 atoms, 24 k-points): from 10 s (bands at 15 k-points) to 16 s (bands at 109 k-points) on 16 vCPUs (AMD EPYC), summing to 38 s.", "Our DFT code, HSE06 single point with band energies (16 atoms, 24 k-points, bands at 4 k-points): 2.9 min on 32 vCPUs (Intel Xeon).", "Our DFT code, r²SCAN single point with band energies (16 atoms, 50 k-points, bands at 4 k-points): 7 s on 16 vCPUs (AMD EPYC).", "Our DFT code, r²SCAN DFPT Γ-point phonons, permittivity and Born charges with their ground state (16 atoms, 40 k-points, further k-points of its own for the field's response): 43 s on 16 vCPUs (AMD EPYC).", "Our DFT code, r²SCAN DFPT Γ-point phonons with their ground state (16 atoms, 160 k-points): 4.2 min on 16 vCPUs (Intel Xeon).", "pydefect, finite-size charge corrections, 9 runs: 2 to 4 s each on 4 vCPUs (AMD EPYC), summing to 26 s.", "Its runs, timed or not, include those on the perfect crystal, and any on an element, but not those behind its hull of competing phases."]}}